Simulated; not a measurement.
{"material": "amorphous AlLuO₃ on 4H-SiC", "family": "amorphous insulators on GaN and silicon carbide", "design": {"channel": "4H-SiC", "host": "Lu", "guest": "Al", "share": 0.5, "nitrogen": 0}, "what": "one cell of amorphous AlLuO₃", "formula": "Al22Lu22O66", "method": "Quenched from the melt with the learned potential PET-MAD, which also gave the vibrations, and relaxed with its cell in r²SCAN (our DFT code). The gap with vibrations is from one snapshot, so its difference from the gap at rest is noisy. A gap is at Γ. It passes over one filled level for every 20 anions, and up to as many empty ones that are spread over fewer than ten atoms. The optical permittivity is from r²SCAN in VASP.", "check_against_measurements": {"summary": "Barriers for holes were compared with 18 photoemission values from three groups, mostly of simple oxides on GaN. A change of insulator within one group's values was 0.63 eV off, against 1.03 eV for predicting no change, but among the metal oxides alone it was hardly better than predicting no change. Barriers for electrons failed the same check (1.6 eV off, no better than no change), and oxynitrides, the interface's own dipole and the other properties are unchecked.", "properties": {"barrier for holes": {"bar": "missed, with an error in a change of 0.63 eV, where 0.5 was allowed and predicting no change gives 1.03", "least_change_taken_as_resolved": "0.65 eV"}}, "failed": {"barrier for electrons": "an error in a change of 1.63 eV, against a bar of 0.50 and 1.60 for predicting no change"}}, "known_limit": "Against 12 measured cases on GaN and SiC, ten of this method's conduction edges were within about 0.8 eV, as often high as low. MgO's was about 3 eV too low, and that of an oxide of Al and Ti 1.5 eV too high. So a change in the barrier for electrons between insulators was no better than predicting none.", "caveats": ["By our own rule, a cell is partly crystallised if its cations' strongest Bragg peak is over half a perfect crystal's. Glassy ones have 0.15 to 0.4 of it, and some lie between.", "The hybrid's gaps of these glasses can miss those of real films by about 2 eV either way. Silica's is 9.9 eV against a measured 8.9 (Afanas'ev and Stesmans, 2000), and MgO's barriers on GaN are 2.3 eV for holes and 0.1 for electrons, against a measured 1.2 and 2.8 (Supardan and colleagues, 2019)."], "quench_ps": 14.1, "partly_crystallised": false, "density_g_cm3": 6.334, "optical_permittivity_zz": 3.109, "gap_ev": {"r2scan": 3.966, "hse06": 5.077, "dielectric_dependent_pbe0": 6.5, "dielectric_dependent_pbe0_with_vibrations": 6.268}, "cations": {"Al": {"anions_around": 4.318, "median_bond_angstrom": 1.789}, "Lu": {"anions_around": 6.409, "median_bond_angstrom": 2.256}}, "largest_force_left_ev_angstrom": 0.022, "structure_from_learned_potential": {"lattice_angstrom": [[11.299, 0.0, 0.0], [0.0, 11.299, 0.0], [0.0, 0.0, 11.299]], "sites_fractional": [["O", 0.1518, 0.5846, 0.6021], ["Al", 0.029, 0.0008, 0.2451], ["O", 0.5846, 0.9325, 0.0433], ["O", 0.3415, 0.9338, 0.611], ["Al", 0.1931, 0.1829, 0.1724], ["O", 0.5944, 0.6502, 0.7336], ["Al", 0.8448, 0.6868, 0.0219], ["O", 0.0362, 0.4493, 0.7375], ["O", 0.3765, 0.2673, 0.4968], ["Lu", 0.6156, 0.5487, 0.9152], ["O", 0.6256, 0.9139, 0.7946], ["Lu", 0.6834, 0.5895, 0.5427], ["O", 0.56, 0.4185, 0.0566], ["Lu", 0.107, 0.4605, 0.0646], ["O", 0.8479, 0.6406, 0.4268], ["O", 0.4554, 0.231, 0.9971], ["O", 0.4751, 0.8289, 0.4403], ["Lu", 0.3325, 0.583, 0.9667], ["Al", 0.6991, 0.9523, 0.9299], ["O", 0.0617, 0.6744, 0.3729], ["O", 0.3508, 0.0159, 0.332], ["Al", 0.2808, 0.9475, 0.2023], ["Al", 0.1845, 0.5109, 0.7436], ["O", 0.2227, 0.6447, 0.8187], ["Lu", 0.6559, 0.2567, 0.9671], ["O", 0.7553, 0.4126, 0.2742], ["O", 0.4975, 0.6761, 0.9963], ["O", 0.4926, 0.2323, 0.7216], ["Al", 0.4985, 0.3036, 0.5837], ["Lu", 0.7593, 0.7803, 0.7582], ["O", 0.2578, 0.4555, 0.4045], ["O", 0.2194, 0.1749, 0.7935], ["Lu", 0.513, 0.8307, 0.6344], ["O", 0.9403, 0.7655, 0.6505], ["O", 0.7788, 0.8282, 0.9878], ["Lu", 0.841, 0.8425, 0.4775], ["O", 0.1117, 0.8568, 0.8388], ["Lu", 0.7339, 0.3194, 0.6633], ["O", 0.106, 0.1258, 0.2908], ["Al", 0.5127, 0.7986, 0.0869], ["O", 0.8363, 0.0139, 0.5687], ["Al", 0.2439, 0.3487, 0.5209], ["Lu", 0.7676, 0.8995, 0.1729], ["O", 0.6189, 0.1666, 0.2815], ["O", 0.5909, 0.7476, 0.2094], ["O", 0.9195, 0.0176, 0.1422], ["O", 0.1831, 0.6572, 0.0461], ["Lu", 0.4236, 0.0404, 0.0084], ["Al", 0.8488, 0.0898, 0.7257], ["O", 0.4042, 0.6577, 0.6055], ["O", 0.3121, 0.4597, 0.1256], ["O", 0.3804, 0.8701, 0.1175], ["O", 0.8202, 0.4959, 0.64], ["Al", 0.4738, 0.5551, 0.6957], ["Lu", 0.6203, 0.5242, 0.2173], ["O", 0.8773, 0.7371, 0.1821], ["O", 0.2515, 0.0578, 0.0948], ["O", 0.3781, 0.636, 0.3044], ["O", 0.6282, 0.2528, 0.5157], ["O", 0.333, 0.243, 0.2027], ["O", 0.0672, 0.0141, 0.6567], ["O", 0.9805, 0.6454, 0.9432], ["Lu", 0.0642, 0.2564, 0.7247], ["Al", 0.1193, 0.7158, 0.9152], ["O", 0.4775, 0.3948, 0.2698], ["O", 0.139, 0.8874, 0.2209], ["Al", 0.8485, 0.431, 0.1344], ["Lu", 0.4448, 0.1937, 0.3399], ["Al", 0.9335, 0.6326, 0.2885], ["O", 0.5934, 0.6002, 0.3871], ["O", 0.7404, 0.0898, 0.9852], ["O", 0.7768, 0.6366, 0.8735], ["O", 0.9945, 0.9298, 0.3852], ["O", 0.7598, 0.5553, 0.0789], ["O", 0.2798, 0.4021, 0.668], ["Al", 0.4293, 0.3437, 0.1172], ["Lu", 0.8885, 0.49, 0.8451], ["Al", 0.7489, 0.2546, 0.2712], ["Lu", 0.6914, 0.0779, 0.4575], ["O", 0.5597, 0.0175, 0.5856], ["O", 0.1166, 0.2626, 0.5361], ["O", 0.5535, 0.4483, 0.6114], ["Lu", 0.9739, 0.5905, 0.5714], ["O", 0.9705, 0.5051, 0.2061], ["O", 0.4457, 0.4873, 0.833], ["O", 0.6947, 0.7761, 0.5775], ["O", 0.2323, 0.8239, 0.4357], ["O", 0.7186, 0.3885, 0.8476], ["Al", 0.3474, 0.4852, 0.2808], ["Al", 0.5088, 0.7194, 0.3397], ["Al", 0.105, 0.8197, 0.3566], ["Lu", 0.9327, 0.1774, 0.0248], ["O", 0.8927, 0.2218, 0.6303], ["O", 0.7332, 0.9228, 0.3523], ["O", 0.2153, 0.4304, 0.8985], ["O", 0.9347, 0.3982, 0.9998], ["O", 0.941, 0.168, 0.8408], ["O", 0.6998, 0.1453, 0.757], ["Al", 0.5537, 0.0783, 0.7298], ["Al", 0.0008, 0.8927, 0.7323], ["O", 0.7899, 0.2748, 0.1149], ["O", 0.4261, 0.0289, 0.8273], ["Al", 0.3504, 0.9208, 0.4576], ["Lu", 0.3484, 0.3031, 0.8298], ["Lu", 0.2716, 0.6417, 0.4777], ["Lu", 0.2392, 0.9957, 0.7508], ["O", 0.8437, 0.1807, 0.3695], ["Lu", 0.9873, 0.1275, 0.4809], ["O", 0.0989, 0.2658, 0.087], ["O", 0.8649, 0.9432, 0.7929]]}, "structure_after_r2scan": {"lattice_angstrom": [[11.57, -0.093, 0.246], [-0.093, 11.059, 0.082], [0.246, 0.082, 11.273]], "sites_fractional": [["O", 0.1511, 0.5953, 0.6021], ["Al", 0.0363, 0.9953, 0.2483], ["O", 0.5715, 0.9466, 0.0228], ["O", 0.3371, 0.9383, 0.6033], ["Al", 0.1933, 0.1821, 0.1735], ["O", 0.5983, 0.6459, 0.7366], ["Al", 0.8405, 0.6903, 0.0214], ["O", 0.0381, 0.449, 0.738], ["O", 0.3878, 0.2633, 0.4985], ["Lu", 0.6168, 0.5462, 0.9154], ["O", 0.6254, 0.915, 0.7905], ["Lu", 0.6857, 0.5881, 0.5344], ["O", 0.5675, 0.4091, 0.0583], ["Lu", 0.1025, 0.4608, 0.0619], ["O", 0.8427, 0.6427, 0.4242], ["O", 0.4529, 0.2292, 0.9903], ["O", 0.4701, 0.8274, 0.4412], ["Lu", 0.3299, 0.5924, 0.9646], ["Al", 0.7028, 0.9552, 0.9229], ["O", 0.0506, 0.6675, 0.3739], ["O", 0.3482, 0.0104, 0.3246], ["Al", 0.2795, 0.9396, 0.1994], ["Al", 0.183, 0.516, 0.7425], ["O", 0.2204, 0.6522, 0.8183], ["Lu", 0.661, 0.2467, 0.9734], ["O", 0.7511, 0.4176, 0.2788], ["O", 0.4992, 0.674, 0.9982], ["O", 0.4938, 0.2299, 0.7234], ["Al", 0.5084, 0.2988, 0.5824], ["Lu", 0.7523, 0.7767, 0.7489], ["O", 0.2652, 0.4536, 0.407], ["O", 0.2175, 0.1741, 0.7948], ["Lu", 0.5094, 0.8353, 0.6351], ["O", 0.9345, 0.7678, 0.6476], ["O", 0.7634, 0.826, 0.9937], ["Lu", 0.8396, 0.8435, 0.4731], ["O", 0.1008, 0.8594, 0.8372], ["Lu", 0.7394, 0.3221, 0.6683], ["O", 0.1078, 0.1241, 0.2968], ["Al", 0.5156, 0.805, 0.0799], ["O", 0.833, 0.0148, 0.5732], ["Al", 0.2541, 0.3426, 0.5233], ["Lu", 0.7736, 0.9159, 0.1659], ["O", 0.6203, 0.1677, 0.2919], ["O", 0.5922, 0.7627, 0.2031], ["O", 0.9351, 0.0174, 0.1453], ["O", 0.1753, 0.6562, 0.0455], ["Lu", 0.411, 0.0367, 0.9967], ["Al", 0.847, 0.091, 0.7288], ["O", 0.4057, 0.6605, 0.6217], ["O", 0.3191, 0.4632, 0.121], ["O", 0.3782, 0.8648, 0.1108], ["O", 0.822, 0.4997, 0.6393], ["Al", 0.479, 0.5536, 0.7008], ["Lu", 0.6189, 0.5224, 0.2164], ["O", 0.8758, 0.7413, 0.1777], ["O", 0.2453, 0.0535, 0.0952], ["O", 0.3854, 0.6381, 0.302], ["O", 0.6439, 0.2581, 0.5229], ["O", 0.3319, 0.2405, 0.1999], ["O", 0.0605, 0.02, 0.6577], ["O", 0.976, 0.6471, 0.9434], ["Lu", 0.0657, 0.2522, 0.7251], ["Al", 0.1137, 0.7174, 0.9164], ["O", 0.4738, 0.3921, 0.2663], ["O", 0.1407, 0.8783, 0.2254], ["Al", 0.8467, 0.4322, 0.1346], ["Lu", 0.4433, 0.1913, 0.3338], ["Al", 0.928, 0.6354, 0.2843], ["O", 0.5926, 0.605, 0.3842], ["O", 0.7546, 0.0784, 0.0053], ["O", 0.7778, 0.6384, 0.8717], ["O", 0.0003, 0.9264, 0.3927], ["O", 0.7597, 0.5539, 0.0778], ["O", 0.2808, 0.4074, 0.6658], ["Al", 0.4297, 0.343, 0.1113], ["Lu", 0.8898, 0.491, 0.8456], ["Al", 0.7497, 0.2573, 0.2787], ["Lu", 0.6942, 0.0782, 0.4608], ["O", 0.5603, 0.0223, 0.5876], ["O", 0.1258, 0.2571, 0.5371], ["O", 0.5517, 0.4497, 0.6087], ["Lu", 0.9778, 0.5932, 0.5636], ["O", 0.9646, 0.505, 0.2041], ["O", 0.4456, 0.4848, 0.8393], ["O", 0.6877, 0.778, 0.5711], ["O", 0.2319, 0.8131, 0.4369], ["O", 0.7233, 0.3848, 0.854], ["Al", 0.3492, 0.4867, 0.2766], ["Al", 0.5123, 0.7252, 0.3344], ["Al", 0.1065, 0.8114, 0.3645], ["Lu", 0.9352, 0.179, 0.0281], ["O", 0.8946, 0.2256, 0.6337], ["O", 0.7414, 0.9282, 0.3494], ["O", 0.2134, 0.4337, 0.8961], ["O", 0.9369, 0.3956, 0.0], ["O", 0.9374, 0.1664, 0.8431], ["O", 0.6972, 0.1423, 0.7755], ["Al", 0.5535, 0.0748, 0.7346], ["Al", 0.9926, 0.8933, 0.7338], ["O", 0.7906, 0.2742, 0.121], ["O", 0.4173, 0.0143, 0.8161], ["Al", 0.3458, 0.9164, 0.4529], ["Lu", 0.3464, 0.3049, 0.829], ["Lu", 0.2895, 0.6374, 0.488], ["Lu", 0.232, 0.9933, 0.7446], ["O", 0.8461, 0.185, 0.371], ["Lu", 0.9886, 0.1302, 0.4796], ["O", 0.1009, 0.2653, 0.091], ["O", 0.8565, 0.9415, 0.7984]]}, "run_times": ["r²SCAN and HSE06 on the channel's crystal in our DFT code (8 atoms): 8 s on 16 vCPUs (Intel Xeon).", "melt, quench and vibrations of the glass with PET-MAD, 6 runs (110 atoms): 2,992 to 3,443 s each on 4 vCPUs (AMD EPYC).", "r²SCAN relaxation of the glass in our DFT code, 6 runs (110 atoms): 153 to 963 s each on 16 vCPUs (AMD EPYC, Intel Xeon).", "levels of the glass in our DFT code, once with HSE06 and twice with dielectric-dependent PBE0, 6 runs (110 atoms): 305 to 1,086 s each on 16 vCPUs (AMD EPYC, Intel Xeon).", "melt and quench of the insulator on the channel with PET-MAD, 10 runs (285 atoms): 688 to 1,460 s each on 16 vCPUs (AMD EPYC, Intel Xeon).", "r²SCAN relaxation of the stack in our DFT code, 10 runs (381 atoms): 177 to 743 s each on 16 vCPUs (AMD EPYC, Intel Xeon)."]}